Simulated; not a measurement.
{"series": "on amorphous SiO₂ with 4.1 OH per nm²: first SbL₃ binds at O–H and loses L as HL; and in this step the grafted group loses L as HL to another O–H", "what_changes": "the ligand L", "about": "These values are gathered from the members' own records, and the series may have further members that aren't given here. A pair of members is compared in the methods that have both. The methods disagree on it if two put it in opposite orders, each by more than any stated margin, and it's otherwise too close to tell if one is within that margin. Signs are counted likewise. A percentage is null where the mean size is within the margin. Agreement between methods doesn't show that they're right.", "quantities": [{"quantity": "the barrier from the lowest earlier minimum on the surface to the saddle, in eV", "methods_and_checks": ["Plane-wave PAW DFT on slabs in the DFT code, with no zero-point terms. A learned potential proposed the structures, r²SCAN+rVV10 converged them, and any other method is a single point on those. This sort of step missed our check against measurements. Against 4 measured apparent activation energies, of silanes with silica's OH and of water with Al–CH₃, with zero-point terms added, r²SCAN+rVV10 was off by 0.27 eV on average (31% of their mean size), and too low in 2. On the same structures the error was 0.26 eV (30%) in HSE06-D3(BJ), 0.28 eV (33%) in rev-vdW-DF2, 0.48 eV (56%) in RPBE. Of 5 differences over 0.3 eV between those cases, r²SCAN+rVV10 had the right sign in 3, and was off by 0.45 eV (55%) on average. One reference was measured in supercritical CO₂, and one is our slope through two measured rates. No barrier of a metal precursor, or on a nitride, was checked. As a rough test of energies, one molecule's ligand exchanges in r²SCAN+rVV10 released this share of a whole cycle's measured heat, which includes the film's condensation: 72% for Al₂O₃. RPBE has no dispersion term, so can put a state that dispersion binds, as it does a large adsorbed molecule, far too high. The methods' agreement is therefore also counted without it. A value “on a cluster” is a hybrid's on the slab, corrected to the named method on a cluster that is cut from it, and so isn't independent of that hybrid's."], "members": [{"member": "Cl", "note": "Its first exchange was kept to paired silanols, and so may be at another site than that exchange's own record has. It lies at whichever site of one amorphous patch its own search chose, so a difference from another member can be that of their sites.", "r²SCAN+rVV10": 0.82, "CCSD(T) on a cluster": 0.95, "HSE06-D3(BJ)": 0.93, "rev-vdW-DF2": 0.83, "RPBE": 0.96, "ωB97M-V": 0.93}, {"member": "NMe₂", "note": "Its own record lists a doubt. Its step draws two distant sites together, and its energies may be far lower at a closer pair. Its first exchange was kept to paired silanols, and so may be at another site than that exchange's own record has. It lies at whichever site of one amorphous patch its own search chose, so a difference from another member can be that of their sites.", "r²SCAN+rVV10": 0.22, "CCSD(T) on a cluster": 0.29, "HSE06-D3(BJ)": 0.22, "rev-vdW-DF2": 0.18, "RPBE": 0.38, "ωB97M-V": 0.27}, {"member": "OEt", "note": "Its first exchange was kept to paired silanols, and so may be at another site than that exchange's own record has. It lies at whichever site of one amorphous patch its own search chose, so a difference from another member can be that of their sites.", "r²SCAN+rVV10": 0.66, "CCSD(T) on a cluster": 0.84, "HSE06-D3(BJ)": 0.74, "rev-vdW-DF2": 0.61, "RPBE": 0.31, "ωB97M-V": 0.81}], "agreement": {"margin": 0.03, "all methods but CCSD(T) on a cluster and RPBE": {"on_each_member's_sign": {"agree": 3, "disagree": 0}, "on_each_pair's_order": {"agree": 3, "disagree": 0}}, "all methods": {"on_each_member's_sign": {"agree": 3, "disagree": 0}, "on_each_pair's_order": {"agree": 2, "disagree": 1}}, "HSE06-D3(BJ) against r²SCAN+rVV10": {"on_each_member's_sign": {"agree": 3, "disagree": 0}, "on_each_pair's_order": {"agree": 3, "disagree": 0}, "mean_difference": 0.0633, "mean_absolute_difference_as_percent_of_the_mean_size": 11.2, "mean_absolute_difference_in_changes_between_members_as_percent_of_their_mean_size": 18.3}, "rev-vdW-DF2 against r²SCAN+rVV10": {"on_each_member's_sign": {"agree": 3, "disagree": 0}, "on_each_pair's_order": {"agree": 3, "disagree": 0}, "mean_difference": -0.0267, "mean_absolute_difference_as_percent_of_the_mean_size": 5.9, "mean_absolute_difference_in_changes_between_members_as_percent_of_their_mean_size": 10.0}, "ωB97M-V against r²SCAN+rVV10": {"on_each_member's_sign": {"agree": 3, "disagree": 0}, "on_each_pair's_order": {"agree": 3, "disagree": 0}, "mean_difference": 0.103, "mean_absolute_difference_as_percent_of_the_mean_size": 18.2, "mean_absolute_difference_in_changes_between_members_as_percent_of_their_mean_size": 16.7}, "CCSD(T) on a cluster against r²SCAN+rVV10": {"on_each_member's_sign": {"agree": 3, "disagree": 0}, "on_each_pair's_order": {"agree": 3, "disagree": 0}, "mean_difference": 0.127, "mean_absolute_difference_as_percent_of_the_mean_size": 22.4, "mean_absolute_difference_in_changes_between_members_as_percent_of_their_mean_size": 18.3}, "RPBE against r²SCAN+rVV10": {"on_each_member's_sign": {"agree": 3, "disagree": 0}, "on_each_pair's_order": {"agree": 2, "disagree": 1}, "mean_difference": -0.0167, "mean_absolute_difference_as_percent_of_the_mean_size": 38.2, "mean_absolute_difference_in_changes_between_members_as_percent_of_their_mean_size": 85.0}}}, {"quantity": "the largest rise on the whole way from the reactants to the products, any desorption included, in eV", "methods_and_checks": ["Plane-wave PAW DFT on slabs in the DFT code, with no zero-point terms. A learned potential proposed the structures, r²SCAN+rVV10 converged them, and any other method is a single point on those. This sort of step missed our check against measurements. Against 4 measured apparent activation energies, of silanes with silica's OH and of water with Al–CH₃, with zero-point terms added, r²SCAN+rVV10 was off by 0.27 eV on average (31% of their mean size), and too low in 2. On the same structures the error was 0.26 eV (30%) in HSE06-D3(BJ), 0.28 eV (33%) in rev-vdW-DF2, 0.48 eV (56%) in RPBE. Of 5 differences over 0.3 eV between those cases, r²SCAN+rVV10 had the right sign in 3, and was off by 0.45 eV (55%) on average. One reference was measured in supercritical CO₂, and one is our slope through two measured rates. No barrier of a metal precursor, or on a nitride, was checked. As a rough test of energies, one molecule's ligand exchanges in r²SCAN+rVV10 released this share of a whole cycle's measured heat, which includes the film's condensation: 72% for Al₂O₃. RPBE has no dispersion term, so can put a state that dispersion binds, as it does a large adsorbed molecule, far too high. The methods' agreement is therefore also counted without it. A value “on a cluster” is a hybrid's on the slab, corrected to the named method on a cluster that is cut from it, and so isn't independent of that hybrid's."], "members": [{"member": "Cl", "note": "Its first exchange was kept to paired silanols, and so may be at another site than that exchange's own record has. It lies at whichever site of one amorphous patch its own search chose, so a difference from another member can be that of their sites.", "r²SCAN+rVV10": 0.82, "CCSD(T) on a cluster": 0.95, "HSE06-D3(BJ)": 0.93, "rev-vdW-DF2": 0.83, "RPBE": 0.96, "ωB97M-V": 0.93}, {"member": "NMe₂", "note": "Its own record lists a doubt. Its step draws two distant sites together, and its energies may be far lower at a closer pair. Its first exchange was kept to paired silanols, and so may be at another site than that exchange's own record has. It lies at whichever site of one amorphous patch its own search chose, so a difference from another member can be that of their sites.", "r²SCAN+rVV10": 0.85, "CCSD(T) on a cluster": 0.91, "HSE06-D3(BJ)": 0.82, "rev-vdW-DF2": 0.73, "RPBE": 0.38, "ωB97M-V": 0.83}, {"member": "OEt", "note": "Its first exchange was kept to paired silanols, and so may be at another site than that exchange's own record has. It lies at whichever site of one amorphous patch its own search chose, so a difference from another member can be that of their sites.", "r²SCAN+rVV10": 0.82, "CCSD(T) on a cluster": 0.84, "HSE06-D3(BJ)": 0.8, "rev-vdW-DF2": 0.77, "RPBE": 0.31, "ωB97M-V": 0.81}], "agreement": {"margin": 0.03, "all methods but CCSD(T) on a cluster and RPBE": {"on_each_member's_sign": {"agree": 3, "disagree": 0}, "on_each_pair's_order": {"agree": 0, "disagree": 0, "too_close_to_tell": 3}}, "all methods": {"on_each_member's_sign": {"agree": 3, "disagree": 0}, "on_each_pair's_order": {"agree": 0, "disagree": 1, "too_close_to_tell": 2}}, "HSE06-D3(BJ) against r²SCAN+rVV10": {"on_each_member's_sign": {"agree": 3, "disagree": 0}, "on_each_pair's_order": {"agree": 0, "disagree": 0, "too_close_to_tell": 3}, "mean_difference": 0.02, "mean_absolute_difference_as_percent_of_the_mean_size": 6.4, "mean_absolute_difference_in_changes_between_members_as_percent_of_their_mean_size": null}, "rev-vdW-DF2 against r²SCAN+rVV10": {"on_each_member's_sign": {"agree": 3, "disagree": 0}, "on_each_pair's_order": {"agree": 0, "disagree": 0, "too_close_to_tell": 3}, "mean_difference": -0.0533, "mean_absolute_difference_as_percent_of_the_mean_size": 7.2, "mean_absolute_difference_in_changes_between_members_as_percent_of_their_mean_size": null}, "ωB97M-V against r²SCAN+rVV10": {"on_each_member's_sign": {"agree": 3, "disagree": 0}, "on_each_pair's_order": {"agree": 0, "disagree": 0, "too_close_to_tell": 3}, "mean_difference": 0.0267, "mean_absolute_difference_as_percent_of_the_mean_size": 5.6, "mean_absolute_difference_in_changes_between_members_as_percent_of_their_mean_size": null}, "CCSD(T) on a cluster against r²SCAN+rVV10": {"on_each_member's_sign": {"agree": 3, "disagree": 0}, "on_each_pair's_order": {"agree": 0, "disagree": 0, "too_close_to_tell": 3}, "mean_difference": 0.07, "mean_absolute_difference_as_percent_of_the_mean_size": 8.4, "mean_absolute_difference_in_changes_between_members_as_percent_of_their_mean_size": null}, "RPBE against r²SCAN+rVV10": {"on_each_member's_sign": {"agree": 3, "disagree": 0}, "on_each_pair's_order": {"agree": 0, "disagree": 0, "too_close_to_tell": 3}, "mean_difference": -0.28, "mean_absolute_difference_as_percent_of_the_mean_size": 45.0, "mean_absolute_difference_in_changes_between_members_as_percent_of_their_mean_size": null}}}, {"quantity": "the reaction energy, in eV", "methods_and_checks": ["Plane-wave PAW DFT on slabs in the DFT code, with no zero-point terms. A learned potential proposed the structures, r²SCAN+rVV10 converged them, and any other method is a single point on those. This sort of step missed our check against measurements. Against 4 measured apparent activation energies, of silanes with silica's OH and of water with Al–CH₃, with zero-point terms added, r²SCAN+rVV10 was off by 0.27 eV on average (31% of their mean size), and too low in 2. On the same structures the error was 0.26 eV (30%) in HSE06-D3(BJ), 0.28 eV (33%) in rev-vdW-DF2, 0.48 eV (56%) in RPBE. Of 5 differences over 0.3 eV between those cases, r²SCAN+rVV10 had the right sign in 3, and was off by 0.45 eV (55%) on average. One reference was measured in supercritical CO₂, and one is our slope through two measured rates. No barrier of a metal precursor, or on a nitride, was checked. As a rough test of energies, one molecule's ligand exchanges in r²SCAN+rVV10 released this share of a whole cycle's measured heat, which includes the film's condensation: 72% for Al₂O₃. RPBE has no dispersion term, so can put a state that dispersion binds, as it does a large adsorbed molecule, far too high. The methods' agreement is therefore also counted without it. A value “on a cluster” is a hybrid's on the slab, corrected to the named method on a cluster that is cut from it, and so isn't independent of that hybrid's."], "members": [{"member": "Cl", "note": "Its first exchange was kept to paired silanols, and so may be at another site than that exchange's own record has. It lies at whichever site of one amorphous patch its own search chose, so a difference from another member can be that of their sites.", "r²SCAN+rVV10": 0.81, "CCSD(T) on a cluster": 0.71, "HSE06-D3(BJ)": 0.87, "rev-vdW-DF2": 0.8, "RPBE": 0.59, "ωB97M-V": 0.73}, {"member": "NMe₂", "note": "Its own record lists a doubt. Its step draws two distant sites together, and its energies may be far lower at a closer pair. Its first exchange was kept to paired silanols, and so may be at another site than that exchange's own record has. It lies at whichever site of one amorphous patch its own search chose, so a difference from another member can be that of their sites.", "r²SCAN+rVV10": 0.43, "HSE06-D3(BJ)": 0.45, "rev-vdW-DF2": 0.45, "RPBE": -0.21, "ωB97M-V": 0.34}, {"member": "OEt", "note": "Its first exchange was kept to paired silanols, and so may be at another site than that exchange's own record has. It lies at whichever site of one amorphous patch its own search chose, so a difference from another member can be that of their sites.", "r²SCAN+rVV10": 0.82, "CCSD(T) on a cluster": 0.81, "HSE06-D3(BJ)": 0.8, "rev-vdW-DF2": 0.77, "RPBE": -0.18, "ωB97M-V": 0.77}], "agreement": {"margin": 0.03, "all methods but CCSD(T) on a cluster and RPBE": {"on_each_member's_sign": {"agree": 3, "disagree": 0}, "on_each_pair's_order": {"agree": 2, "disagree": 1}}, "all methods": {"on_each_member's_sign": {"agree": 1, "disagree": 2}, "on_each_pair's_order": {"agree": 1, "disagree": 1, "too_close_to_tell": 1}}, "HSE06-D3(BJ) against r²SCAN+rVV10": {"on_each_member's_sign": {"agree": 3, "disagree": 0}, "on_each_pair's_order": {"agree": 2, "disagree": 0, "too_close_to_tell": 1}, "mean_difference": 0.02, "mean_absolute_difference_as_percent_of_the_mean_size": 4.9, "mean_absolute_difference_in_changes_between_members_as_percent_of_their_mean_size": 20.5}, "rev-vdW-DF2 against r²SCAN+rVV10": {"on_each_member's_sign": {"agree": 3, "disagree": 0}, "on_each_pair's_order": {"agree": 2, "disagree": 0, "too_close_to_tell": 1}, "mean_difference": -0.0133, "mean_absolute_difference_as_percent_of_the_mean_size": 3.9, "mean_absolute_difference_in_changes_between_members_as_percent_of_their_mean_size": 17.9}, "ωB97M-V against r²SCAN+rVV10": {"on_each_member's_sign": {"agree": 3, "disagree": 0}, "on_each_pair's_order": {"agree": 2, "disagree": 0, "too_close_to_tell": 1}, "mean_difference": -0.0733, "mean_absolute_difference_as_percent_of_the_mean_size": 10.7, "mean_absolute_difference_in_changes_between_members_as_percent_of_their_mean_size": 10.3}, "RPBE against r²SCAN+rVV10": {"on_each_member's_sign": {"agree": 1, "disagree": 2}, "on_each_pair's_order": {"agree": 1, "disagree": 0, "too_close_to_tell": 2}, "mean_difference": -0.62, "mean_absolute_difference_as_percent_of_the_mean_size": 90.3, "mean_absolute_difference_in_changes_between_members_as_percent_of_their_mean_size": 200.0}, "CCSD(T) on a cluster against r²SCAN+rVV10": {"on_each_member's_sign": {"agree": 2, "disagree": 0}, "on_each_pair's_order": {"agree": 0, "disagree": 0, "too_close_to_tell": 1}, "mean_difference": -0.055, "mean_absolute_difference_as_percent_of_the_mean_size": 6.7, "mean_absolute_difference_in_changes_between_members_as_percent_of_their_mean_size": null}}}]}